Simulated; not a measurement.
{"formula": "HoNbO4", "space_group": "C2/c", "property": "infrared spectrum", "method": {"name": "r²SCAN, from the harmonic vibrations at Γ and the Born charges", "program": "our DFT code", "known_error": "In our tests of r²SCAN on 200 measured infrared and Raman lines of 41 crystals, half of the frequencies were within 1.6% and nine in ten within 7%, soft ones worst, but no intensity was compared with a measurement; none of those tests used our PAW files with 4f in the core."}, "notes": ["By symmetry, the optical modes are 8Ag + 10Bg, seen in Raman spectra alone; and 7Au + 8Bu, seen in infrared spectra alone.", "Only a few kinds of bond are examined in naming a mode's motion, so it may also stretch others.", "The lines are at their harmonic, transverse frequencies. Stability away from Γ wasn't calculated. Intensities are areas, averaged over directions and for a mole of the formula as it's written. A relative one has the largest as 100, and is null where symmetry forbids the line. Brackets give the direction of the field that is absorbed. Only the main shares of the kinetic energy are given.", "The remaining notes are on the crystal's structure and ground state.", "Ho is calculated as trivalent, with its 4f electrons held in the core, so their moment and levels are left out. Its PAW file is pslibrary's, regenerated with an added f projector that was set by agreement with VASP.", "The gap in r²SCAN is usually too narrow, but the 4f levels that are left out, above all Pr's and Tb's, can really lie inside a wide gap, and make the real one narrower still."], "caution": "Some of these results are doubtful; see the notes after them.", "structure": {"cell": {"a": 7.057, "b": 10.915, "c": 5.078, "beta": 131.96}, "sites": [["Ho", "4e", 0, 0.1283, 0.25], ["Nb", "4e", 0, 0.6088, 0.25], ["O", "8f", 0.162, 0.2888, 0.662], ["O", "8f", 0.2484, 0.4677, 0.2034]], "relaxed_in": "r²SCAN", "starting_structure": "a calculated one from the Materials Project"}, "values": {"infrared_active_lines": 15, "strongest_line_cm-1": 586, "its_intensity_km_per_mol": 1519, "total_intensity_km_per_mol": 6417, "highest_polar_longitudinal_frequency_cm-1": 845, "lines": [{"frequency_cm-1": 118, "symmetry": "Bg", "relative_intensity": null, "raman_active": true, "kinetic_energy": "Ho 83%"}, {"frequency_cm-1": 120, "symmetry": "Ag", "relative_intensity": null, "raman_active": true, "kinetic_energy": "Ho 53%, Nb 35%"}, {"frequency_cm-1": 127, "symmetry": "Bg", "relative_intensity": null, "raman_active": true, "kinetic_energy": "Ho 91%"}, {"frequency_cm-1": 151, "symmetry": "Bu (⊥ b)", "relative_intensity": 39, "raman_active": false, "kinetic_energy": "O 85%", "motion": "bends NbO₄ groups"}, {"frequency_cm-1": 152, "symmetry": "Au (∥ b)", "relative_intensity": 0, "raman_active": false, "kinetic_energy": "Nb 49%, Ho 41%"}, {"frequency_cm-1": 170, "symmetry": "Bu (⊥ b)", "relative_intensity": 14, "raman_active": false, "kinetic_energy": "O 90%"}, {"frequency_cm-1": 181, "symmetry": "Ag", "relative_intensity": null, "raman_active": true, "kinetic_energy": "Ho 46%, Nb 28%, O 26%"}, {"frequency_cm-1": 186, "symmetry": "Bu (⊥ b)", "relative_intensity": 5, "raman_active": false, "kinetic_energy": "Ho 43%, Nb 42%"}, {"frequency_cm-1": 193, "symmetry": "Bg", "relative_intensity": null, "raman_active": true, "kinetic_energy": "Nb 62%, O 20%, Ho 18%", "motion": "shifts NbO₄ groups"}, {"frequency_cm-1": 199, "symmetry": "Bu (⊥ b)", "relative_intensity": 9, "raman_active": false, "kinetic_energy": "Ho 40%, Nb 37%, O 24%"}, {"frequency_cm-1": 222, "symmetry": "Bg", "relative_intensity": null, "raman_active": true, "kinetic_energy": "Nb 63%, O 32%", "motion": "shifts NbO₄ groups"}, {"frequency_cm-1": 239, "symmetry": "Au (∥ b)", "relative_intensity": 29, "raman_active": false, "kinetic_energy": "O 90%", "motion": "bends NbO₄ groups"}, {"frequency_cm-1": 242, "symmetry": "Ag", "relative_intensity": null, "raman_active": true, "kinetic_energy": "O 98%", "motion": "turns NbO₄ groups"}, {"frequency_cm-1": 286, "symmetry": "Au (∥ b)", "relative_intensity": 0, "raman_active": false, "kinetic_energy": "O 100%", "motion": "turns NbO₄ groups"}, {"frequency_cm-1": 328, "symmetry": "Ag", "relative_intensity": null, "raman_active": true, "kinetic_energy": "O 99%", "motion": "bends NbO₄ groups"}, {"frequency_cm-1": 335, "symmetry": "Bg", "relative_intensity": null, "raman_active": true, "kinetic_energy": "O 91%", "motion": "turns NbO₄ groups"}, {"frequency_cm-1": 341, "symmetry": "Ag", "relative_intensity": null, "raman_active": true, "kinetic_energy": "O 83%, Nb 16%", "motion": "bends NbO₄ groups"}, {"frequency_cm-1": 343, "symmetry": "Bu (⊥ b)", "relative_intensity": 21, "raman_active": false, "kinetic_energy": "O 96%", "motion": "turns NbO₄ groups"}, {"frequency_cm-1": 383, "symmetry": "Bg", "relative_intensity": null, "raman_active": true, "kinetic_energy": "O 81%, Nb 18%", "motion": "turns NbO₄ groups"}, {"frequency_cm-1": 383, "symmetry": "Bu (⊥ b)", "relative_intensity": 20, "raman_active": false, "kinetic_energy": "O 94%", "motion": "turns NbO₄ groups"}, {"frequency_cm-1": 427, "symmetry": "Bg", "relative_intensity": null, "raman_active": true, "kinetic_energy": "O 97%", "motion": "bends NbO₄ groups"}, {"frequency_cm-1": 441, "symmetry": "Bg", "relative_intensity": null, "raman_active": true, "kinetic_energy": "O 100%", "motion": "stretches Ho–O"}, {"frequency_cm-1": 451, "symmetry": "Au (∥ b)", "relative_intensity": 30, "raman_active": false, "kinetic_energy": "O 91%", "motion": "bends NbO₄ groups"}, {"frequency_cm-1": 469, "symmetry": "Ag", "relative_intensity": null, "raman_active": true, "kinetic_energy": "O 99%", "motion": "bends NbO₄ groups"}, {"frequency_cm-1": 544, "symmetry": "Au (∥ b)", "relative_intensity": 4, "raman_active": false, "kinetic_energy": "O 98%", "motion": "bends NbO₄ groups"}, {"frequency_cm-1": 586, "symmetry": "Bu (⊥ b)", "relative_intensity": 100, "raman_active": false, "kinetic_energy": "O 75%, Nb 24%", "motion": "stretches Nb–O antisymmetrically"}, {"frequency_cm-1": 633, "symmetry": "Au (∥ b)", "relative_intensity": 51, "raman_active": false, "kinetic_energy": "O 91%", "motion": "stretches Nb–O antisymmetrically"}, {"frequency_cm-1": 660, "symmetry": "Bu (⊥ b)", "relative_intensity": 93, "raman_active": false, "kinetic_energy": "O 82%, Nb 18%", "motion": "stretches Nb–O antisymmetrically"}, {"frequency_cm-1": 668, "symmetry": "Bg", "relative_intensity": null, "raman_active": true, "kinetic_energy": "O 90%", "motion": "stretches Nb–O antisymmetrically"}, {"frequency_cm-1": 689, "symmetry": "Ag", "relative_intensity": null, "raman_active": true, "kinetic_energy": "O 87%", "motion": "stretches Nb–O antisymmetrically"}, {"frequency_cm-1": 707, "symmetry": "Bg", "relative_intensity": null, "raman_active": true, "kinetic_energy": "O 86%", "motion": "stretches Nb–O antisymmetrically"}, {"frequency_cm-1": 792, "symmetry": "Au (∥ b)", "relative_intensity": 6, "raman_active": false, "kinetic_energy": "O 99%", "motion": "stretches Nb–O symmetrically"}, {"frequency_cm-1": 813, "symmetry": "Ag", "relative_intensity": null, "raman_active": true, "kinetic_energy": "O 96%", "motion": "stretches Nb–O"}]}, "measured": ["The measured highest Raman-active phonon that isn't an LO mode is 814 cm⁻¹, at room temperature, by Raman scattering, on a polycrystal (Garg et al., arXiv:1912.07268, 2019).", "A measured frequency includes anharmonicity, which a harmonic one leaves out, and a mode that the measurement doesn't see can lie higher."], "ground_state": {"method": "r²SCAN", "program": "our DFT code", "energy_above_hull_meV_per_atom": 0, "magnetic_order_without_4f_moments": "none"}, "notes_on_the_results": {"notes": ["The second strongest line, at 660 cm⁻¹, is 93% as strong as the strongest, so a small error could make them change places.", "The Born charges, as means over directions and each element's atoms, are 4.28 for Ho, 5.47 for Nb and −2.44 for O. A line's dipole needn't follow from the mean Born charges, since their principal values run from −4.04 to −1.35 for O."]}, "run_times": {"this_property": ["Our DFT code, r²SCAN DFPT Γ-point phonons, permittivity and Born charges with their ground state (12 atoms, 75 k-points, 144-point k-mesh for the field's response in a reduced basis, 672-point k-mesh for the sum of the electric susceptibility): 14 min on 4 vCPUs (Intel Xeon 6975P-C)."]}}